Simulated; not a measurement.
{"formula": "NaBa2IO6", "space_group": "Fm-3m", "property": "electric field gradients and quadrupole couplings", "method": {"name": "r²SCAN", "program": "dft", "known_error": "In our tests on 74 crystals, 83 quadrupole couplings of various elements lay typically 10% from the measured ones, and within 25% four times in five, though small ones can be far off."}, "notes": ["The gradients are for atoms at rest. Vzz is the tensor's principal value of largest size. A coupling is the size of eQVzz/h, for the isotope's tabulated quadrupole moment Q (Stone, IAEA, INDC(NDS)-0833, 2021).", "Spin–orbit coupling is left out, which can move the gradients at and beside I. In our tests it moved some heavy elements' by next to nothing, and Bi's in Bi₂Se₃ by over half.", "The remaining notes are on the crystal's structure and ground state.", "The gap in r²SCAN is typically 20 to 30% too narrow, by our tests."], "structure": {"cell": {"a": 8.344}, "sites": [["Na", "4a", 0, 0, 0], ["Ba", "8c", 0.25, 0.25, 0.25], ["I", "4b", 0.5, 0.5, 0.5], ["O", "24e", 0.2744, 0, 0]], "relaxed_in": "r²SCAN", "starting_structure": "a calculated one from the Materials Project"}, "values": {"sites": {"Na": {"Vzz_1e21_V_per_m2": 0.0}, "Ba": {"Vzz_1e21_V_per_m2": 0.0}, "I": {"Vzz_1e21_V_per_m2": 0.0}, "O": {"Vzz_1e21_V_per_m2": 13.1, "asymmetry": 0.0, "Vzz_axis": "along ⟨100⟩ (towards a neighbouring I)", "isotope": "17O", "quadrupole_coupling_size_MHz": 8.14, "highest_NQR_line_MHz": 2.44}}}, "ground_state": {"method": "r²SCAN", "program": "dft", "energy_above_hull_meV_per_atom": 0, "magnetic_order": "none"}, "notes_on_the_results": {"notes": ["Among the atoms of O, Vzz lies along 3 different directions.", "By Löwdin's projections, O's p orbital along the axis of Vzz holds 1.46 electrons, and the two across it 1.80 each on average. These counts move charge from anions to cations, so they compare only between sites with like neighbours, and to about 0.03 electron. In our tests such counts followed large changes of a gradient, but not always those of about 10%."]}, "run_times": {"this_property": ["r²SCAN single point with electric field gradients (10 atoms, 7×7×7 k-mesh): 6 s on 4 vCPUs (AMD EPYC).", "r²SCAN single point (10 atoms, 7×7×7 k-mesh): 7 s on 4 vCPUs (AMD EPYC).", "Together these used 52 vCPU-seconds."]}}